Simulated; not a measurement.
{"formula": "Li2Mn3TeO8", "space_group": "C2/c", "property": "refractive index and optical absorption", "method": {"name": "r²SCAN+U by independent particles, moved to HSE06's gap, without excitons, local fields, phonons or spin–orbit coupling", "program": "dft", "known_error": "We have no test on magnets, and in our tests on 54 other crystals with direct gaps over 1.2 eV, it missed the refractive index measured below the gap by 3% on average."}, "notes": ["The onsets share the error of HSE06's gap. In our tests on 44 magnetic insulators of 3d metals, HSE06 missed the measured gap, mostly an edge of absorption, by 0.7 eV on average, and was usually too wide.", "Coordinates of k are in the reciprocal axes of the conventional cell.", "The remaining notes are on the crystal's structure and ground state.", "In our tests on oxides, the gap in r²SCAN with a U missed measured ones by 0.5 eV on average, and was about as often too wide as too narrow.", "r²SCAN+U can choose the wrong magnetic order, or give one to a crystal that really has none."], "caution": "Some of these results are doubtful; see the notes after them.", "values": {"refractive_index_at_long_wavelengths": 1.97, "electronic_permittivity": 3.89, "refractive_index_at_589_nm": 2.17, "refractive_index_at_589_nm_by_polarisation": {"along b": 2.08, "perpendicular to the bc plane": 2.11, "along c": 2.3}, "birefringence_at_long_wavelengths": 0.05, "birefringence_at_589_nm": 0.221, "abbe_number": null, "onset_of_direct_absorption_at_1_per_μm_eV": 2.12, "onset_above_band_gap_eV": 0.11, "onset_of_direct_absorption_at_10_per_μm_eV": 4.32, "direct_absorption_at_589_nm_per_μm": 0.52, "efficiency_of_an_ideal_solar_cell_0.5_μm_thick_by_direct_absorption_percent": 17.9}, "structure": {"cell": {"a": 10.39, "b": 6.013, "c": 10.803, "beta": 109.83}, "sites": [["Li", "8f", 0.1845, 0.2406, 0.2905], ["Mn", "4a", 0, 0, 0], ["Mn", "4b", 0, 0.5, 0], ["Mn", "4c", 0.25, 0.25, 0], ["Te", "4e", 0, 0.7291, 0.25], ["O", "8f", 0.107, 0.2714, 0.6325], ["O", "8f", 0.1161, 0.0448, 0.8621], ["O", "8f", 0.117, 0.4904, 0.8634], ["O", "8f", 0.123, 0.271, 0.0906]], "relaxed_in": "r²SCAN+U (U = 1.7 eV on Mn)", "starting_structure": "a calculated one from the Materials Project"}, "ground_state": {"method": "r²SCAN+U", "program": "dft", "energy_above_hull_meV_per_atom": 26, "magnetic_order": "antiferromagnetic"}, "notes_on_the_results": {"notes": ["Every transition is moved up by 1.16 eV, which makes the least direct gap 2.03 eV, as in HSE06. That is also its band gap, to within 0.02 eV.", "The transition across r²SCAN+U's least direct gap, at the zone-boundary point k = (1, 0, 0), is forbidden or nearly so: its Kane energy 2|p|²/m is under 0.01 eV. No transition at that point up to 3.0 eV higher has a mean Kane energy of 1 eV.", "The polarisations' onsets lie close together: their spread, from where one reaches 1 per μm to where all do, is 0.03 eV.", "Up to 9 eV, the mean ε₂, smoothed by 0.1 eV, has 5 peaks, of which the lowest in energy and the most prominent are 0.60 at 2.3 eV, 2.8 at 4.5 eV, 2.9 at 6.3 eV and 3.5 at 7.9 eV.", "Light of 589 nm lies above the direct gap, so the index there is the real part of a complex one, which we haven't tested and which can change fast with the wavelength. The mean index doesn't rise from 656 nm to 486, where it is 2.06 and 2.03, so it has no Abbe number.", "Sunlight (AM1.5G) offers 14.3 mA/cm² above the band gap of 2.01 eV, of which a film 500 nm thick on a mirror, with no reflection at its front, absorbs 11.4. With only the radiative loss of a perfect absorber with that gap, a film's efficiency would be 17.9%. That is as uncertain as the absorption near the edge.", "The shift exceeds the gap that it corrects, so the strength of the absorption near the edge is uncertain. Where that absorption is strong, the index is uncertain too, even at long wavelengths. In a magnet one shift for all transitions is crude, and those within an ion's own shell, which colour many such crystals, are missing. If p, d or f levels of Te form a band edge, spin–orbit coupling mixes them, which can brighten a weak or forbidden transition, though not one that parity forbids.", "The remaining notes are on the crystal's structure and ground state.", "Another structure of this formula, one from the Materials Project in space group Cmc2_1, lies 17 meV per atom below the crystal."]}, "run_times": {"this_property": ["HSE06 single point with band energies (28 atoms, 24 k-points, bands at 3 k-points, spin-polarised): 90 s on 16 vCPUs (Intel Xeon).", "r²SCAN+U single point with independent-particle optics (28 atoms, 108 k-points, 219 bands, k·p interpolation between the k-points, spin-polarised): 3.0 min on 16 vCPUs (Intel Xeon).", "r²SCAN+U single point with independent-particle optics (28 atoms, 108 k-points, 1 k-point for the optics, 65 empty bands, spin-polarised): 98 s on 16 vCPUs (Intel Xeon).", "Together these used 98 vCPU-minutes."]}}